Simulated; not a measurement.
{"formula": "YNiPt", "space_group": "P-62m", "property": "Bader charges", "method": {"name": "r²SCAN, with Bader's analysis of the density", "program": "our DFT code", "known_error": "In our tests on over 100 crystals, our DFT code's and VASP's mean charges of an element differed by 0.01 e in the median, and by about 0.3 e at most, in perchlorates, where our DFT code's match a calculation with all the electrons."}, "notes": ["Sites are numbered by element in the order of the structure's list, and are given only where an element's atoms differ by 0.05 e or more.", "A Bader charge is not an oxidation state: in a salt it's usually smaller, and in an alloy it also counts how the atoms share the space.", "Our own script averages the atoms' charges, and gives any maximum of the density on a bond between two like atoms of a non-metal or metalloid to those atoms.", "Electrons between the atoms, as in an electride, count as an atom's unless the density has a maximum there.", "The values leave out spin–orbit coupling."], "values": {"mean_charges_e": {"Y": 1.71, "Ni": -0.49, "Pt": -1.22}, "charges_of_unlike_sites_e": {"Ni1": -0.08, "Ni2": -0.7}, "mean_basin_volumes_Å3": {"Y": 14.3, "Ni": 15.1, "Pt": 22.9}}, "structure": {"cell": {"a": 6.829, "c": 3.886}, "sites": [["Y", "3f", 0.3973, 0, 0], ["Ni", "1a", 0, 0, 0], ["Ni", "2d", "1/3", "2/3", 0.5], ["Pt", "3g", 0.7543, 0, 0.5]], "relaxed_in": "r²SCAN", "starting_structure": "a calculated one from the Open Quantum Materials Database"}, "ground_state": {"method": "r²SCAN", "program": "our DFT code", "energy_above_hull_meV_per_atom": 103, "magnetic_order": "none"}, "run_times": {"this_property": ["Our DFT code, r²SCAN single point with Bader charges (9 atoms, 832 k-points): 52 s on 4 vCPUs (Intel Xeon)."]}}